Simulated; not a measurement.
{"formula": "YPd14In", "space_group": "P4/mmm", "property": "orbital make-up of the electronic states", "method": {"name": "r²SCAN, with Löwdin's projections of the states", "program": "our DFT code", "known_error": "In our tests on 61 crystals, our DFT code and VASP agreed within 0.05 eV on a centre and 1 point on a share nine times in ten, but another choice of orbitals often changes a share by 10 to 60% of itself, and typically moves a centre by 0.1 eV, or by 0.3 for an early metal's d and 0.7 for a metal's p."}, "notes": ["Our DFT code projects the states on free atoms' orbitals, made orthogonal by Löwdin's method, and our own script averages over energy, so counts and shares are approximate.", "A shell's centre is the mean energy of the middle 80% of its filled states, over all its element's atoms, and its marks are the means around their 10% and 90% points. Its count includes its share of the bonds, so a formally empty shell has one too.", "Energies are from the Fermi level, and states are counted down to −12 eV, or −17 for Y 4d, In 5s and In 5p. A shell may have gaps between its marks, so its centre is a mean and needn't be a level. Weight in a distant band can pull a mark far out, and the centre too.", "Densities of states are of both spins, and are converged to about 5%, except beside narrow peaks and in dips. Those at the Fermi level are averaged over about 0.1 eV, so beside a steep edge they take in its tail.", "The rest of the states lies in shells that aren't named, such as most elements' outer s, or in no orbital, as between the atoms. Most metals' empty p shells aren't projected on, so their neighbours' counts and shares take in part of that weight.", "The d shell of Y is wide enough to take in part of the neighbours' states, so its weight in the filled states and at the Fermi level can be too high.", "These states are calculated without spin–orbit coupling, which would split In 5p."], "values": {"filled_shells": {"Y 4d": {"electrons_per_atom": 1.9, "centre_eV": -3.07, "lower_mark_eV": -4.7, "upper_mark_eV": -0.9}, "Pd 4d": {"electrons_per_atom": 9.3, "centre_eV": -2.46, "lower_mark_eV": -4.3, "upper_mark_eV": -0.6}, "In 5s": {"electrons_per_atom": 1.1, "centre_eV": -6.45, "lower_mark_eV": -7.6, "upper_mark_eV": -1.8}, "In 5p": {"electrons_per_atom": 1.9, "centre_eV": -3.64, "lower_mark_eV": -5.1, "upper_mark_eV": -1.2}}, "states_at_the_fermi_level_per_eV_per_atom": 0.91, "mean_states_per_eV_per_atom_in_ranges_from_the_fermi_level": {"−1.5 to 0 eV": 1.67, "−0.3 to 0 eV": 1.52, "0 to 0.3 eV": 0.64, "0 to 1.5 eV": 0.37}, "shares_at_the_fermi_level_percent": {"Pd 4d": 90, "In 5p": 1, "Y 4d": 1, "In 5s": 1, "the rest": 7}, "states_at_the_fermi_level_per_eV_per_atom_of_its_element": {"Y 4d": 0.13, "Pd 4d": 0.94, "In 5s": 0.078, "In 5p": 0.18}}, "structure": {"cell": {"a": 5.634, "c": 7.935}, "sites": [["Y", "1a", 0, 0, 0], ["Pd", "1b", 0, 0, 0.5], ["Pd", "1d", 0.5, 0.5, 0.5], ["Pd", "2e", 0, 0.5, 0.5], ["Pd", "2f", 0, 0.5, 0], ["Pd", "8r", 0.2515, 0.2515, 0.2557], ["In", "1c", 0.5, 0.5, 0]], "relaxed_in": "r²SCAN", "starting_structure": "a calculated one from the Alexandria database"}, "ground_state": {"method": "r²SCAN", "program": "our DFT code", "energy_above_hull_meV_per_atom": 20, "magnetic_order": "none"}, "notes_on_the_results": {"notes": ["Within 1.5 eV of the Fermi level the density of states, per eV and atom and averaged over about 0.1 eV, is highest (2.15) at −1.45 eV. Within 1.5 eV of the Fermi level it is lowest (0.25) at the upper end of that range."]}, "run_times": {"this_property": ["Our DFT code, r²SCAN single point with density of states (16 atoms, 245 k-points, 1,296-point k-mesh for the density of states): 30 s on 16 vCPUs (AMD EPYC)."]}}